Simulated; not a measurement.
{"formula": "YNi2Al2", "space_group": "I4/mmm", "property": "relaxed structure and formation energy", "method": {"name": "r²SCAN", "program": "dft", "known_error": "On magnetic metals in our tests, it missed measured formation enthalpies by 0.08 eV per atom and volumes by 2% on average. Its competing phases and elements may have used any of our builds. Put on one zero, their energies agreed within 0.13 meV per atom in nine of ten, but about one magnetic run in fifty ended in another state."}, "notes": ["A learned potential took the relaxation's first steps, and DFT finished it. No distortion of lower symmetry was looked for, except any that an order of spins or orbitals brings, so the crystal may be unstable against one.", "The hull is built from a list of measured and predicted phases of these elements, in the same method. Most of those were relaxed by a learned potential and then loosely by DFT, which in a few left the potential's cell as it was.", "In our tests the cohesive energies of 22 transition metals missed by 0.4 eV per atom on average, and a compound carries its elements' errors in proportion.", "The states at the Fermi level are averaged over about 0.1 eV.", "A label such as Ni1 counts that element's sites, in the structure's order.", "The formation energy is relative to hcp Y (ferromagnetic in r²SCAN, unlike the real metal; the moments lower that metal by about 40 meV per Y atom), ferromagnetic fcc Ni and fcc Al."], "caution": "Some of these results are doubtful; see the notes after them.", "values": {"formation_energy_eV_per_atom": -0.587, "energy_above_hull_meV_per_atom": 52, "cohesive_energy_eV_per_atom": 4.71, "band_gap_eV": 0.0, "states_at_fermi_level_per_eV_per_atom": 0.71, "unenhanced_sommerfeld_coefficient_mJ_per_K2_per_mol_of_atoms": 1.67, "density_g_per_cm3": 5.32, "volume_Å3_per_atom": 16.25, "magnetic_order": "ferromagnetic", "kind_of_order_is_decided_in_this_method": false, "net_moment_μB_per_formula_unit": 0.31, "dimensions_of_bonding": 3, "is_polar": false, "nearest_neighbours_Å": {"Ni–Al": 2.37, "Y–Al": 3.1}, "neighbours": {"Y": "8 Al (4 at 3.10 and 4 at 3.25 Å) and 8 Ni (4 at 3.12 and 4 at 3.14 Å)", "Ni1": "4 Al at 2.37 Å, 4 Ni at 2.87 Å and 4 Y at 3.14 Å [distorted cuboctahedron]", "Ni2": "5 Al (1 at 2.38 and 4 at 2.42 Å), 1 Ni at 2.64 Å and 4 Y at 3.12 Å", "Al1": "4 Ni at 2.42 Å, 4 Al at 2.87 Å and 4 Y at 3.25 Å", "Al2": "5 Ni (4 at 2.37 and 1 at 2.38 Å) and 4 Y at 3.10 Å"}, "lowest_mixture_of_other_formulas": [{"formula": "YNi3Al2", "space_group": "P6/mmm", "share_of_atoms": 0.6, "formation_energy_eV_per_atom": -0.611, "structure_is_by_analogy": true}, {"formula": "YNiAl2", "space_group": "Cmcm", "share_of_atoms": 0.4, "formation_energy_eV_per_atom": -0.681, "structure_is_from": "the Materials Project"}], "energy_above_that_mixture_meV_per_atom": 52}, "structure": {"cell": {"a": 4.056, "c": 19.75}, "sites": [["Y", "4e", 0, 0, 0.1284], ["Ni", "4d", 0, 0.5, 0.25], ["Ni", "4e", 0, 0, 0.4332], ["Al", "4c", 0, 0.5, 0], ["Al", "4e", 0, 0, 0.3125]], "relaxed_in": "r²SCAN", "before_relaxation": {"source": "a calculated one from the Alexandria database", "space_group": "I4/mmm", "cell": {"a": 4.064, "c": 20.035}, "sites": [["Y", "4e", 0, 0, 0.1282], ["Ni", "4d", 0, 0.5, 0.25], ["Ni", "4e", 0, 0, 0.4325], ["Al", "4c", 0, 0.5, 0], ["Al", "4e", 0, 0, 0.3124]]}}, "notes_on_the_results": {"notes": ["Another structure of this formula, one from OQMD in space group I4/mmm too but with its atoms arranged differently, lies 6 meV per atom below the crystal. That structure has a formation energy of −0.593 eV per atom and 16.1 Å³ per atom, and is listed with 5 atoms in its primitive cell. On its own mesh of k-points, that structure's gap is zero in r²SCAN.", "The magnetic order is undecided, since the lowest states are too close to rank with confidence. DFT often gives a metal weak moments that the real one lacks, so this one's may not be real."]}, "run_times": {"relaxation_and_ground_state": ["The learned potential PET-OMat, first guess at the structure, which DFT may not use (10 atoms): 8 s on 4 vCPUs (Intel Xeon).", "r²SCAN single point, 8 runs: from 10 s (10 atoms, 243 k-points, light settings) to 68 s (20 atoms, 100 k-points, spin-polarised, light settings) on 4 vCPUs, summing to 3.8 min.", "r²SCAN single point, 6 runs (spin-polarised): from 12 s (10 atoms, 576 k-points) to 62 s (40 atoms, 64 k-points, light settings) on 16 vCPUs (Intel Xeon), summing to 3.6 min.", "r²SCAN relaxation, 3 runs (spin-polarised, 5 steps): from 16 s (10 atoms, 243 k-points) to 72 s (20 atoms, 288 k-points) on 16 vCPUs (Intel Xeon), summing to 2.0 min.", "r²SCAN single point with band energies (10 atoms, 576 k-points, bands at 157 k-points, spin-polarised): 27 s on 16 vCPUs (Intel Xeon).", "Together these used 1.9 vCPU-hours."]}}